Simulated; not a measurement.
{"formula": "GaSiAsSe", "space_group": "P3m1", "property": "effective masses", "method": {"name": "r²SCAN+rVV10 without spin–orbit coupling or phonons, as the bare bands' conductivity masses, averaged over each edge's carriers at 300 K", "program": "The DFT code and BoltzTraP2 26.3.1", "known_error": "In our tests against HSE06 with spin–orbit coupling, r²SCAN's mean masses were 8% off for the electrons of 12 semiconductors and 13% off for the holes of nine, which were mostly too light."}, "notes": ["A carrier's mass is the harmonic mean over directions.", "The distance to the next band is the least at one k-point, among the states within 0.1 eV of the edge."], "caution": "The crystal's structure or ground state is in some doubt; see the notes after the results.", "structure": {"cell": {"a": 3.72, "c": 7.941}, "sites": [["Ga", "1a", 0, 0, 0], ["Si", "1a", 0, 0, 0.2999], ["As", "1b", "1/3", "2/3", 0.4336], ["Se", "1c", "2/3", "1/3", 0.8538]], "relaxed_in": "r²SCAN+rVV10", "starting_structure": "a calculated one from the Alexandria database"}, "values": {"electron_mass_mₑ": 0.39, "electron_masses_by_direction_mₑ": {"in the ab plane": 0.42, "along c": 0.34}, "electron_density_of_states_mass_mₑ": 1.6, "effective_density_of_conduction_states_at_300_K_per_cm3": 4.9e+19, "conduction_bottom_at": "L", "distance_to_the_next_conduction_band_eV": 0.32, "hole_mass_mₑ": 0.34, "hole_masses_by_direction_mₑ": {"in the ab plane": 1.3, "along c": 0.14}, "hole_density_of_states_mass_mₑ": 0.59, "effective_density_of_valence_states_at_300_K_per_cm3": 1.1e+19, "valence_top_at": "A", "distance_to_the_next_valence_band_eV": 1.17}, "ground_state": {"method": "r²SCAN+rVV10", "program": "dft", "energy_above_hull_meV_per_atom": 39, "magnetic_order": "none"}, "notes_on_the_results": {"notes": ["The remaining notes are on the crystal's structure and ground state.", "At its size, the gap in r²SCAN+rVV10 is typically 20 to 40% too narrow, by our tests, and can be under half the real one."]}, "run_times": {"this_property": ["r²SCAN+rVV10 single point with band energies, 6 runs (4 atoms, 108 k-points): from 8 s (bands at 69 k-points) to 17 s (bands at 320 k-points) on 4 vCPUs (AMD EPYC), summing to 81 s.", "BoltzTraP2, band interpolation and Boltzmann transport (4 atoms, 3 bands, 709 irreducible k-points): 41 s on 4 vCPUs (AMD EPYC).", "Together these used 8.1 vCPU-minutes."]}}